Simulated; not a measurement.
{"formula": "Zr3Pt", "space_group": "Cmcm", "property": "optical response and colour of a metal", "method": {"name": "r²SCAN", "program": "dft", "known_error": "In our tests on 21 metals, its reflectance near 633 nm missed the measured one by 4 percentage points in the median, but by 19 to 28 in copper, TiN and AuAl₂, and in an earlier test by 38 in VN."}, "notes": ["The spectrum is that of independent particles, without local fields or spin–orbit coupling. The free electrons' damping isn't calculated, but taken as 0.1 eV. The transitions between bands are smeared by 0.1 eV, and their lifetimes, which would smooth peaks and dips, are left out.", "A reflectance is a flat surface's at normal incidence, and the colour is that of its mirror reflection in daylight. They and ε are means over polarisations. The film is free-standing and has that mean ε, and the sunlight is AM1.5G. The sphere is far smaller than the wavelength, and a value for a range is a mean over photon energy.", "The lowest plasmon is taken as the first energy at which ε₁ rises through zero with an ε₂ under 2, or under 5 if that zero is sharp. The strongest peak of energy loss can lie far higher. Over 8 eV ε₁ often grazes zero, so the plasmon can be many eV wide, and another zero could have counted. Its energy hasn't been tested against measurement."], "caution": "The crystal's structure or ground state is in some doubt; see the notes after the results.", "values": {"unscreened_plasma_energy_of_free_electrons_eV": 2.78, "least_unscreened_plasma_energy_over_polarisations_eV": 2.38, "polarisation_of_plasmon_and_onset": "along a", "lowest_plasmon_eV": 14.51, "interband_onset_eV": null, "reflectance_percent": {"450 nm": 57, "550 nm": 60, "633 nm": 61, "650 nm": 61}, "permittivity_at_633_nm": {"ε1": -3.6, "ε2": 27}, "interband_ε2": {"0.5 eV": 71, "0.75 eV": 66, "1 eV": 47, "1.25 eV": 40, "1.5 eV": 35, "2 eV": 26, "3 eV": 16, "5 eV": 10}, "plasmonic_quality_−ε1/ε2_at_633_nm": 0.13, "colour_CIELAB": {"L*": 82, "a*": 0, "b*": 2, "C*": 2}, "sunlight_absorbed_by_an_opaque_piece_percent": 38, "daylight_through_a_10_nm_film_percent": 18, "width_of_hyperbolic_range_eV": 0.0, "absorption_of_a_small_sphere_in_water_um2_per_um3": {"400 to 700 nm": 13, "700 to 1350 nm": 3.8}, "mean_interband_ε2_from_800_to_2500_nm": 50}, "structure": {"cell": {"a": 3.336, "b": 10.803, "c": 9.472}, "sites": [["Zr", "4c", 0, 0.0758, 0.25], ["Zr", "8f", 0, 0.3686, 0.0445], ["Pt", "4c", 0, 0.7793, 0.25]], "relaxed_in": "r²SCAN", "starting_structure": "a calculated one from the Alexandria database"}, "ground_state": {"method": "r²SCAN", "program": "dft", "energy_above_hull_meV_per_atom": 21, "magnetic_order": "none"}, "notes_on_the_results": {"notes": ["The free electrons' plasma energy is 2.78 eV (3.3 along a, 2.4 along b and 2.6 along c). The plasmon is given for light polarised along a, where the crystal conducts best. That polarisation's ε₁ first rises through zero at 0.59 eV, but with an ε₂ of 61 that is too damped to count as a plasmon. The lowest zero that is sharp, or has little loss, is the plasmon at 14.51 eV.", "Up to 8 eV, the mean ε₂ of the transitions between bands has a local peak of 11 at 4.4 eV. For light polarised along a, the ε₂ of the transitions between bands is already over 1 at 0.3 eV, the lowest energy that is looked at, so no onset is given. A clear window, in which it stays under 1 just above the plasmon, is looked for only where the plasmon lies under 5 eV.", "At 633 nm, depending on the polarisation, it reflects 63% along a, 62% along b and 58% along c, a contrast of 5 points.", "Between 0.5 and 5 eV, a small sphere of it in water absorbs with its most prominent peak at 3.91 eV, where its cross-section for each volume is 47 μm² per μm³ and ε is −2.4 + 8.0i for the polarisation that absorbs most. The sphere's plasmon needs ε₁ near −3.5 and a small ε₂.", "From 3.88 eV to 4.50 eV, ε₁ is negative for one polarisation and positive for another, and that is the widest of several such stretches. But to count as hyperbolic it has to be larger in size than ε₂ in both, and no such range is 0.05 eV wide. Within that stretch it comes nearest at 4.02 eV, where ε is −0.93 + 8.2i along a, −0.72 + 8.8i along b and 0.96 + 8.4i along c.", "The remaining notes are on the crystal's structure and ground state.", "The crystal lies 21 meV per atom above another structure of this formula, one from our own calculations in space group I-42m."]}, "run_times": {"this_property": ["r²SCAN single point with independent-particle optics (8 atoms, 432 k-points, 216-point k-mesh for the optics, 145 bands, k·p interpolation between the k-points): 87 s on 4 vCPUs (AMD EPYC)."]}}